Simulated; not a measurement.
{"formula": "YMgInS4", "space_group": "Imma", "property": "relaxed structure and formation energy", "method": {"name": "r²SCAN", "program": "dft", "known_error": "On compounds other than oxides and halides in our tests, it missed measured formation enthalpies by 0.06 eV per atom and volumes by 1.6% on average. Its competing phases and elements may have used any of our builds. Put on one zero, their energies agreed within 0.13 meV per atom in nine of ten, but about one magnetic run in fifty ended in another state."}, "notes": ["A learned potential took the relaxation's first steps, and DFT finished it. No distortion of lower symmetry was looked for, except any that an order of spins or orbitals brings, so the crystal may be unstable against one.", "The hull is built from a list of measured and predicted phases of these elements, in the same method. Most of those were relaxed by a learned potential and then loosely by DFT, which in a few left the potential's cell as it was.", "In our tests the cohesive energies of 22 transition metals missed by 0.4 eV per atom on average, and a compound carries its elements' errors in proportion.", "A label such as S1 counts that element's sites, in the structure's order.", "Our list of phases has no other structure of this formula, so none was compared.", "The gap in r²SCAN is typically 20 to 30% too narrow, by our tests."], "structure": {"cell": {"a": 7.718, "b": 7.772, "c": 10.917}, "sites": [["Y", "4a", 0, 0, 0], ["Mg", "4c", 0.25, 0.25, 0.25], ["In", "4e", 0, 0.25, 0.6317], ["S", "8h", 0, 0.0213, 0.2485], ["S", "8i", 0.2446, 0.25, 0.0089]], "relaxed_in": "r²SCAN", "before_relaxation": {"source": "a calculated one from the Alexandria database", "space_group": "Imma", "cell": {"a": 7.768, "b": 7.803, "c": 10.994}, "sites": [["Y", "4a", 0, 0, 0], ["Mg", "4c", 0.25, 0.25, 0.25], ["In", "4e", 0, 0.25, 0.6321], ["S", "8h", 0, 0.0227, 0.2478], ["S", "8i", 0.244, 0.25, 0.0092]]}}, "values": {"formation_energy_eV_per_atom": -1.595, "energy_above_hull_meV_per_atom": 28, "cohesive_energy_eV_per_atom": 4.46, "band_gap_eV": 1.2, "gap_is_direct": true, "least_direct_gap_eV": 1.2, "density_g_per_cm3": 3.61, "volume_Å3_per_atom": 23.39, "magnetic_order": "none", "dimensions_of_bonding": 3, "is_polar": false, "nearest_neighbours_Å": {"In–S": 2.48, "Mg–S": 2.62, "Y–S": 2.71}, "neighbours": {"Y": "6 S (4 at 2.71 and 2 at 2.72 Å) [YS₆ octahedron, angles 85 to 95°]", "Mg": "6 S (4 at 2.62 and 2 at 2.63 Å) [MgS₆ octahedron, angles 85 to 95°]", "In": "4 S (2 at 2.48 and 2 at 2.50 Å) [InS₄ tetrahedron, angles 104 to 116°]", "S1": "1 In at 2.48 Å, 2 Mg at 2.62 Å and 1 Y at 2.72 Å", "S2": "1 In at 2.50 Å, 1 Mg at 2.63 Å and 2 Y at 2.71 Å"}, "shortest_distances_of_other_pairs_Å": {"Mg–Mg": 3.86, "Y–Mg": 3.87, "Y–Y": 3.89}, "lowest_mixture_of_other_formulas": [{"formula": "MgIn2S4", "space_group": "Fd-3m", "share_of_atoms": 0.5, "formation_energy_eV_per_atom": -1.046, "structure_is_from": "the Materials Project"}, {"formula": "Y2S3", "space_group": "Ia-3", "share_of_atoms": 0.357, "formation_energy_eV_per_atom": -2.408, "structure_is_by_analogy": true}, {"formula": "MgS", "space_group": "Fm-3m", "share_of_atoms": 0.143, "formation_energy_eV_per_atom": -1.677, "structure_is_from": "the Materials Project"}], "energy_above_that_mixture_meV_per_atom": 28}, "notes_on_the_results": {"notes": ["Through its 6 S, Y shares edges with 2 Y and 4 Mg, and corners with 6 In. Through its 6 S, Mg shares edges with 4 Y and 2 Mg, and corners with 6 In. Through its 4 S, In shares corners with 6 Y and 6 Mg.", "The formation energy is relative to hcp Y (ferromagnetic in r²SCAN, unlike the real metal; the moments lower that metal by about 40 meV per Y atom), hcp Mg, tetragonal In and orthorhombic S₈.", "The Y₂S₃ in the mixture lies 9 meV per atom below a measured form, which is in space group P2_1/m (COD 4030479).", "No moments survive from a start with parallel spins.", "The band gap is direct, at Γ."]}, "run_times": {"relaxation_and_ground_state": ["The learned potential PET-MAD, first guess at the structure, which DFT may not use (14 atoms): 10 s on 4 vCPUs (AMD EPYC).", "r²SCAN single point, 2 runs (14 atoms): 12 s (3×3×3 k-mesh, spin-polarised) and 20 s (5×5×5 k-mesh) on 4 vCPUs (AMD EPYC).", "r²SCAN relaxation (14 atoms, 3×3×3 k-mesh, 4 steps): 14 s on 4 vCPUs (AMD EPYC).", "r²SCAN single point with band energies (14 atoms, 3×3×3 k-mesh, bands at 57 k-points): 8 s on 16 vCPUs (AMD EPYC).", "r²SCAN single point with band energies (14 atoms, 3×3×3 k-mesh, bands at 4 k-points): 7 s on 4 vCPUs (AMD EPYC).", "Together these used 6.3 vCPU-minutes."]}}